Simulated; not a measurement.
{"formula": "Ca2Zn6Sn3", "space_group": "P-62m", "property": "Mössbauer parameters", "of": {"nucleus": "119Sn"}, "method": {"name": "r²SCAN", "program": "dft", "known_error": "In our tests its isomer shifts missed 27 measured ones by 0.12 mm/s on average, and its splittings were typically a quarter off, and too large for tin(II)."}, "notes": ["The parameters are for atoms at rest. Velocities are for the γ ray of 23.87 keV. The splitting has the sign of eQVzz, for the excited level's tabulated quadrupole moment Q of −132 mb (Stone, IAEA, INDC(NDS)-0833, 2021).", "The isomer shift is against CaSnO₃ or SnO₂, from the density at the nucleus by a straight line that is fitted to the measured shifts of 27 sites. How well it ranks similar crystals hasn't been tested.", "Spin–orbit coupling is left out, which can move the gradients at and beside Sn. In our tests it moved some heavy elements' by next to nothing, and Bi's in Bi₂Se₃ by over half.", "The remaining notes are on the crystal's structure and ground state.", "r²SCAN puts grey tin, the reference for Sn, about 0.1 eV per atom too far below white tin, the metal (against the real difference in Mehl et al., arXiv:2010.07168). So a metal's formation energy can be about 0.1 eV too high for each Sn atom, as our fit to measured intermetallics also finds, with a wide scatter. That changes its energy above the hull only where elemental Sn is a competing phase."], "values": {"sites": {"Sn": {"isomer_shift_mm_per_s": 1.81, "quadrupole_splitting_mm_per_s": 0.54, "Vzz_1e21_V_per_m2": -6.02, "asymmetry": 0.75, "Vzz_axis": "along c"}}}, "structure": {"cell": {"a": 7.943, "c": 4.358}, "sites": [["Ca", "2c", "1/3", "2/3", 0], ["Zn", "3f", 0.1807, 0, 0], ["Zn", "3g", 0.7119, 0, 0.5], ["Sn", "3g", 0.3736, 0, 0.5]], "relaxed_in": "r²SCAN", "starting_structure": "a calculated one from the Open Quantum Materials Database"}, "ground_state": {"method": "r²SCAN", "program": "dft", "energy_above_hull_meV_per_atom": 70, "magnetic_order": "none"}, "notes_on_the_results": {"notes": ["By Löwdin's projections, Sn's valence shell holds 1.59 s and 3.89 p electrons, of which the p orbital along the axis of Vzz holds 1.35 electrons, and the two across it 1.27 each on average. These counts move charge from anions to cations, so they compare only between sites with like neighbours, and to about 0.03 electron. In our tests an imbalance of under 0.2 electron followed the gradient poorly. In a few test crystals an s electron was worth about +3.6 mm/s of shift, and a p electron −0.4."]}, "run_times": {"this_property": ["r²SCAN single point with electric field gradients (11 atoms, 960 k-points): 18 s on 16 vCPUs (AMD EPYC).", "r²SCAN single point with electric field gradients (11 atoms, 588 k-points): 27 s on 4 vCPUs (AMD EPYC).", "r²SCAN single point (11 atoms, 588 k-points): 44 s on 4 vCPUs (AMD EPYC).", "Together these used 9.5 vCPU-minutes."]}}